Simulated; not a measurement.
{"formula": "C10H9Cl2NO3", "space_group": "P-1", "property": "electric field gradients and quadrupole couplings", "method": {"name": "r²SCAN+rVV10", "program": "dft", "known_error": "In our tests on 74 crystals, 83 quadrupole couplings of various elements lay typically 10% from the measured ones, and within 25% four times in five, though small ones can be far off."}, "notes": ["The gradients are for atoms at rest. Vzz is the tensor's principal value of largest size. A coupling is the size of eQVzz/h, for the isotope's tabulated quadrupole moment Q (Stone, IAEA, INDC(NDS)-0833, 2021). A site's number counts its element's sites in the structure's order.", "Our tests had no ²H, and no ¹⁴N in a molecule. Where water or a CH₃, NH₃ or NH₄ group turns, a measured coupling is an average, and can be far smaller.", "The remaining notes are on the crystal's structure and ground state.", "In a crystal of molecules, the gap in r²SCAN+rVV10 was typically 35 to 45% narrower than by G₀W₀ in our tests."], "caution": "The crystal's structure or ground state is in some doubt; see the notes after the results.", "values": {"sites": {"C1": {"Vzz_1e21_V_per_m2": 1.73, "asymmetry": 0.29}, "C2": {"Vzz_1e21_V_per_m2": 4.36, "asymmetry": 0.29}, "C3": {"Vzz_1e21_V_per_m2": 3.46, "asymmetry": 0.13}, "C4": {"Vzz_1e21_V_per_m2": 2.21, "asymmetry": 0.42}, "C5": {"Vzz_1e21_V_per_m2": -3.16, "asymmetry": 0.07}, "C6": {"Vzz_1e21_V_per_m2": 3.41, "asymmetry": 0.04}, "C7": {"Vzz_1e21_V_per_m2": 2.8, "asymmetry": 0.62}, "C8": {"Vzz_1e21_V_per_m2": 2.45, "asymmetry": 0.31}, "C9": {"Vzz_1e21_V_per_m2": 2.9, "asymmetry": 0.37}, "C10": {"Vzz_1e21_V_per_m2": 0.73, "asymmetry": 0.23}, "H1": {"Vzz_1e21_V_per_m2": 2.57, "asymmetry": 0.06, "isotope": "2H", "quadrupole_coupling_size_MHz": 0.177, "highest_NQR_line_MHz": 0.136}, "H2": {"Vzz_1e21_V_per_m2": 2.88, "asymmetry": 0.08, "isotope": "2H", "quadrupole_coupling_size_MHz": 0.199, "highest_NQR_line_MHz": 0.153}, "H3": {"Vzz_1e21_V_per_m2": 2.88, "asymmetry": 0.1, "isotope": "2H", "quadrupole_coupling_size_MHz": 0.199, "highest_NQR_line_MHz": 0.154}, "H4": {"Vzz_1e21_V_per_m2": 2.58, "asymmetry": 0.06, "isotope": "2H", "quadrupole_coupling_size_MHz": 0.178, "highest_NQR_line_MHz": 0.136}, "H5": {"Vzz_1e21_V_per_m2": 2.84, "asymmetry": 0.06, "isotope": "2H", "quadrupole_coupling_size_MHz": 0.196, "highest_NQR_line_MHz": 0.15}, "H6": {"Vzz_1e21_V_per_m2": 2.78, "asymmetry": 0.02, "isotope": "2H", "quadrupole_coupling_size_MHz": 0.192, "highest_NQR_line_MHz": 0.145}, "H7": {"Vzz_1e21_V_per_m2": 2.8, "asymmetry": 0.03, "isotope": "2H", "quadrupole_coupling_size_MHz": 0.194, "highest_NQR_line_MHz": 0.147}, "H8": {"Vzz_1e21_V_per_m2": 2.8, "asymmetry": 0.06, "isotope": "2H", "quadrupole_coupling_size_MHz": 0.193, "highest_NQR_line_MHz": 0.148}, "H9": {"Vzz_1e21_V_per_m2": 2.78, "asymmetry": 0.03, "isotope": "2H", "quadrupole_coupling_size_MHz": 0.192, "highest_NQR_line_MHz": 0.146}, "O1": {"Vzz_1e21_V_per_m2": 17.6, "asymmetry": 0.58, "isotope": "17O", "quadrupole_coupling_size_MHz": 10.9, "highest_NQR_line_MHz": 3.09}, "O2": {"Vzz_1e21_V_per_m2": -21.4, "asymmetry": 0.77, "isotope": "17O", "quadrupole_coupling_size_MHz": 13.3, "highest_NQR_line_MHz": 3.64}, "O3": {"Vzz_1e21_V_per_m2": -22.6, "asymmetry": 0.65, "isotope": "17O", "quadrupole_coupling_size_MHz": 14.0, "highest_NQR_line_MHz": 3.92}, "N": {"Vzz_1e21_V_per_m2": -2.19, "asymmetry": 0.33, "isotope": "14N", "quadrupole_coupling_size_MHz": 1.08, "highest_NQR_line_MHz": 0.902}, "Cl1": {"Vzz_1e21_V_per_m2": 37.2, "asymmetry": 0.12, "Vzz_axis": "towards a neighbouring C", "isotope": "35Cl", "quadrupole_coupling_size_MHz": 73.5, "highest_NQR_line_MHz": 36.8}, "Cl2": {"Vzz_1e21_V_per_m2": 36.5, "asymmetry": 0.12, "Vzz_axis": "towards a neighbouring C", "isotope": "35Cl", "quadrupole_coupling_size_MHz": 72.0, "highest_NQR_line_MHz": 36.1}}}, "structure": {"cell": {"a": 7.078, "b": 7.722, "c": 10.607, "alpha": 83.82, "beta": 87.36, "gamma": 65.72}, "sites": [["C", "2i", 0.0609, 0.2374, 0.1256], ["C", "2i", 0.1003, 0.2532, 0.2593], ["C", "2i", 0.1056, 0.649, 0.9421], ["C", "2i", 0.2119, 0.1817, 0.5144], ["C", "2i", 0.2251, 0.0349, 0.4435], ["C", "2i", 0.2627, 0.1451, 0.6419], ["C", "2i", 0.2872, 0.8511, 0.5081], ["C", "2i", 0.3274, 0.9619, 0.7057], ["C", "2i", 0.3372, 0.816, 0.6366], ["C", "2i", 0.3819, 0.9262, 0.8437], ["H", "2i", 0.0397, 0.6551, 0.6928], ["H", "2i", 0.1789, 0.1217, 0.0798], ["H", "2i", 0.1661, 0.3253, 0.4698], ["H", "2i", 0.2192, 0.3091, 0.2646], ["H", "2i", 0.2554, 0.2624, 0.6925], ["H", "2i", 0.2418, 0.9607, 0.9019], ["H", "2i", 0.458, 0.016, 0.8678], ["H", "2i", 0.3901, 0.6703, 0.6796], ["H", "2i", 0.517, 0.223, 0.1295], ["O", "2i", 0.1769, 0.0613, 0.3199], ["O", "2i", 0.2743, 0.5595, 0.5085], ["O", "2i", 0.34, 0.6891, 0.3302], ["N", "2i", 0.3013, 0.6906, 0.4441], ["Cl", "2i", 0.1379, 0.6819, 0.0963], ["Cl", "2i", 0.3093, 0.4594, 0.8848]], "relaxed_in": "r²SCAN+rVV10", "starting_structure": "a measured one from the Crystallography Open Database"}, "ground_state": {"method": "r²SCAN+rVV10", "program": "dft", "energy_above_hull_meV_per_atom": 439, "magnetic_order": "none"}, "notes_on_the_results": {"notes": ["By Löwdin's projections, Cl1's p orbital along the axis of Vzz holds 1.23 electrons, and the two across it 1.93 each on average; Cl2's p orbital along the axis of Vzz holds 1.25 electrons, and the two across it 1.92 each on average. These counts move charge from anions to cations, so they compare only between sites with like neighbours, and to about 0.03 electron. In our tests such counts followed large changes of a gradient, but not always those of about 10%.", "The remaining notes are on the crystal's structure and ground state.", "Its volume ends 9% smaller and its cell's a ends 6% shorter than in the measured structure from which it began. The calculation leaves out thermal and zero-point expansion."]}, "run_times": {"this_property": ["r²SCAN+rVV10 single point with electric field gradients (50 atoms, 80 k-points): 23 s on 16 vCPUs (Intel Xeon).", "r²SCAN+rVV10 single point (50 atoms, 80 k-points): 51 s on 16 vCPUs (Intel Xeon).", "Together these used 20 vCPU-minutes."]}}